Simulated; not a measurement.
{"formula": "Ba2Mn(HPO4)2(H2PO4)2", "space_group": "P2_1/c", "property": "refractive index and optical absorption", "method": {"name": "r²SCAN+U by independent particles, moved to HSE06's gap, without excitons, local fields, phonons or spin–orbit coupling", "program": "dft", "known_error": "We have no test on magnets, and in our tests on 54 other crystals with direct gaps over 1.2 eV, it missed the refractive index measured below the gap by 3% on average."}, "notes": ["In a magnet one shift for all transitions is crude, and those within an ion's own shell, which colour many such crystals, are missing.", "The onsets share the error of HSE06's gap. We have no test on such salts of divalent manganese, and in our tests on ten ionic halides without moments, to which it gave 4 to 6 eV, HSE06 was 1.1 to 2.6 eV narrower than the measured band gap.", "The remaining notes are on the crystal's structure and ground state.", "In our tests on oxides of divalent Mn or Ni, the gap in r²SCAN with a U was mostly too narrow, by up to 1.8 eV.", "r²SCAN+U can choose the wrong magnetic order, or give one to a crystal that really has none."], "caution": "The crystal's structure or ground state is in some doubt; see the notes after the results.", "values": {"refractive_index_at_long_wavelengths": 1.63, "electronic_permittivity": 2.65, "refractive_index_at_589_nm": 1.64, "refractive_index_at_589_nm_by_polarisation": {"along b": 1.62, "at 37° from a": 1.63, "at 27° from c": 1.66}, "birefringence_at_long_wavelengths": 0.034, "birefringence_at_589_nm": 0.035, "abbe_number": 77, "onset_of_direct_absorption_at_1_per_μm_eV": 7.29, "onset_above_band_gap_eV": 1.39, "onset_of_direct_absorption_at_10_per_μm_eV": 8.15, "direct_absorption_at_589_nm_per_μm": 0, "efficiency_of_an_ideal_solar_cell_0.5_μm_thick_by_direct_absorption_percent": 0.0}, "structure": {"cell": {"a": 5.417, "b": 10.125, "c": 12.181, "beta": 99.88}, "sites": [["Ba", "4e", 0.133, 0.1498, 0.3226], ["Mn", "2a", 0, 0, 0], ["H", "4e", 0.2997, 0.5385, 0.0702], ["H", "4e", 0.3828, 0.6778, 0.7547], ["H", "4e", 0.4244, 0.1791, 0.0584], ["P", "4e", 0.2389, 0.7, 0.9477], ["P", "4e", 0.4194, 0.0116, 0.8069], ["O", "4e", 0.0784, 0.7168, 0.5106], ["O", "4e", 0.1603, 0.6953, 0.8225], ["O", "4e", 0.1824, 0.0106, 0.8573], ["O", "4e", 0.2386, 0.5514, 0.9872], ["O", "4e", 0.3504, 0.0501, 0.1195], ["O", "4e", 0.3801, 0.5584, 0.1937], ["O", "4e", 0.4746, 0.1627, 0.7868], ["O", "4e", 0.4745, 0.2382, 0.5212]], "relaxed_in": "r²SCAN+U (U = 1.7 eV on Mn)", "starting_structure": "a measured one from the Crystallography Open Database"}, "ground_state": {"method": "r²SCAN+U", "program": "dft", "energy_above_hull_meV_per_atom": 0, "magnetic_order": "ferromagnetic", "kind_of_order_is_decided_in_this_method": false}, "notes_on_the_results": {"notes": ["Every transition is moved up by 1.07 eV, which makes the least direct gap 5.90 eV, as in HSE06. That is also its band gap.", "The transition across r²SCAN+U's least direct gap, at Γ, is forbidden or nearly so: its Kane energy 2|p|²/m is under 0.01 eV. The first transition at that point whose mean Kane energy is 1 eV or more lies 2.24 eV higher.", "Direct absorption that is under 1 per μm, but can still matter in a thick piece, begins at the least direct gap of 5.90 eV.", "Some polarisation reaches 1 per μm at 7.24 eV, and at 7.53 eV all of them do, a spread of 0.29 eV. The first polarisation lies at 36° from c and the last along b, 90° apart. In between, the strongest absorption falls back to 1.4 per μm, at 7.46 eV.", "Up to 13 eV, the mean ε₂, smoothed by 0.1 eV, has a peak of 2.9 at 11.9 eV.", "The remaining notes are on the crystal's structure and ground state.", "The magnetic order is undecided, since the lowest states are too close to rank with confidence.", "The gap depends on the order: in r²SCAN+U and on the same k-points, another state, with opposed spins and no net moment, has a gap that is 0.12 eV wider."]}, "run_times": {"this_property": ["HSE06 single point with band energies (58 atoms, 12 k-points, bands at 6 k-points, spin-polarised): 64 s on 32 vCPUs (AMD EPYC).", "r²SCAN+U single point with independent-particle optics (58 atoms, 72 k-points, 343 bands, k·p interpolation between the k-points, spin-polarised): 4.6 min on 16 vCPUs (AMD EPYC).", "r²SCAN+U single point with independent-particle optics (58 atoms, 72 k-points, 1 k-point for the optics, 129 empty bands, spin-polarised): 2.8 min on 16 vCPUs (AMD EPYC).", "Together these used 2.5 vCPU-hours."]}}